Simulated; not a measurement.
{"formula": "NaCa2IO6", "space_group": "P2_1/c", "property": "lattice thermal conductivity", "of": {"temperature_K": 600}, "method": {"name": "the phonons' Boltzmann equation with three-phonon, four-phonon and isotope scattering, and wave-like tunnelling between branches, on forces from r²SCAN", "program": "The DFT code, phono3py 4.13 and FourPhonon 1.3, with our own scripts for the force constants", "known_error": "In our test of r²SCAN near 300 K on 7 crystals with such strongly damped phonons, it was typically a factor of 1.4 from the measured value, and mostly too low."}, "notes": ["The crystal is taken as perfectly ordered, and any mixing of its elements on one kind of site, as in a solid solution, would usually lower the conductivity, and greatly if their masses differ widely.", "The conductivity is a mean over directions, for the perfect lattice as it is at 0 K, whether or not that survives to this temperature.", "The force constants were fitted to the forces in 70 randomly displaced supercells, with Born charges found by perturbation theory with r²SCAN.", "The strongest bonds set the cubic forces' share, which says little of a loosely held atom.", "The carriers' medians are weighted by the heat that each mode carries, and that of the free path needn't be the product of the other two. These medians follow whichever modes still carry the heat, so more scattering can raise them.", "Branches are counted from the lowest at each wavevector.", "The phonons' mesh has 315 wavevectors, and a listed mode's share of the heat is that of all its equivalent wavevectors together. The modes nearest Γ also stand for the longer waves that the mesh misses, so their shares, and those of the lowest frequencies, depend on the mesh. The four-phonon rates are sampled at random, so the lifetime and share of a mode that is scattered mostly that way can be far off.", "Tunnelling between branches is in the conductivity, and is left out of the shares of the heat and of the medians.", "An element's sites are numbered in the order in which the structure lists them.", "Wavevectors q are in the reciprocal axes of the conventional cell.", "The values leave out spin–orbit coupling.", "The remaining notes are on the crystal's structure and ground state.", "The gap in r²SCAN is typically 20 to 30% too narrow, by our tests."], "caution": "Some of these results are doubtful; see the notes after them.", "structure": {"cell": {"a": 5.517, "b": 5.797, "c": 9.566, "beta": 124.07}, "sites": [["Na", "2a", 0, 0, 0], ["Ca", "4e", 0.2246, 0.0593, 0.7436], ["I", "2d", 0.5, 0, 0.5], ["O", "4e", 0.1769, 0.1749, 0.4543], ["O", "4e", 0.2636, 0.7333, 0.4276], ["O", "4e", 0.3933, 0.0565, 0.2789]], "relaxed_in": "r²SCAN", "starting_structure": "a calculated one from the Materials Project"}, "values": {"conductivity_W_per_m_K": 1.6, "conductivity_by_axis_W_per_m_K": {"a": 1.6, "b": 1.7, "c": 1.4}, "principal_conductivities_W_per_m_K": [1.4, 1.6, 1.7], "isotopically_pure_conductivity_W_per_m_K": 1.6, "conductivity_in_100_nm_grains_W_per_m_K": 1.5, "conductivity_by_axis_within_one_100_nm_grain_W_per_m_K": {"a": 1.5, "b": 1.5, "c": 1.3}, "frequency_below_which_heat_is_carried_in_100_nm_grains_cm-1": {"50%": 67, "90%": 267}, "percent_of_heat_by_the_lowest_three_branches_in_100_nm_grains": 70, "lattice_thermal_diffusivity_mm2_per_s": 0.52, "isochoric_heat_capacity_MJ_per_m3_K": 3.03, "heat_carriers": {"median_free_path_nm": 9.0, "median_speed_km_per_s": 3.1, "median_lifetime_ps": 2.4, "percent_of_heat_capacity_that_carries_half_the_heat": 0.47}, "frequency_below_which_heat_is_carried_cm-1": {"50%": 62, "90%": 240}, "percent_of_heat_by_frequency_cm-1": {"0 to 100": 75, "100 to 200": 12, "200 to 300": 5, "300 to 400": 1, "400 to 500": 1, "500 to 600": 1, "over 600": 5}, "percent_of_heat_by_branch": {"1": 23, "2": 27, "3": 24, "4": 3, "5": 2, "6": 1, "7 to 60": 21}, "modes_that_carry_the_most_heat": [{"branch": 3, "at": "q = (0, 1/7, 0)", "equivalent_wavevectors": 2, "frequency_cm-1": 52, "speed_km_per_s": 6.0, "lifetime_ps": 6.0, "percent_of_heat": 4.5}, {"branch": 3, "at": "q = (1/9, 0, 0)", "equivalent_wavevectors": 2, "frequency_cm-1": 48, "speed_km_per_s": 5.6, "lifetime_ps": 6.1, "percent_of_heat": 3.6}, {"branch": 3, "at": "q = (1/9, 1/7, 0)", "equivalent_wavevectors": 4, "frequency_cm-1": 67, "speed_km_per_s": 5.2, "lifetime_ps": 3.0, "percent_of_heat": 2.7}, {"branch": 2, "at": "q = (0, 0, 1/5)", "equivalent_wavevectors": 2, "frequency_cm-1": 31, "speed_km_per_s": 3.6, "lifetime_ps": 10, "percent_of_heat": 2.6}, {"branch": 2, "at": "q = (1/9, 1/7, −1/5)", "equivalent_wavevectors": 4, "frequency_cm-1": 40, "speed_km_per_s": 3.4, "lifetime_ps": 6.5, "percent_of_heat": 2.5}, {"branch": 3, "at": "q = (1/9, 0, −1/5)", "equivalent_wavevectors": 2, "frequency_cm-1": 47, "speed_km_per_s": 5.9, "lifetime_ps": 4.0, "percent_of_heat": 2.5}, {"branch": 3, "at": "q = (0, 1/7, 1/5)", "equivalent_wavevectors": 4, "frequency_cm-1": 71, "speed_km_per_s": 5.4, "lifetime_ps": 2.4, "percent_of_heat": 2.3}, {"branch": 2, "at": "q = (0, 1/7, 0)", "equivalent_wavevectors": 2, "frequency_cm-1": 31, "speed_km_per_s": 3.7, "lifetime_ps": 8.1, "percent_of_heat": 2.3}], "heat_capacity_weighted_anharmonic_linewidth_percent_of_frequency": 7.0, "cubic_forces_at_classical_thermal_displacements_percent_of_harmonic": 20, "four_phonon_percent_of_heat_carrying_phonons_scattering": 19, "tunnelling_percent_of_conductivity": 38}, "ground_state": {"method": "r²SCAN", "program": "dft", "energy_above_hull_meV_per_atom": 0, "magnetic_order": "none"}, "notes_on_the_results": {"notes": ["The direction of the lowest principal value lies 2° from c.", "The conductivity would be 19% higher without four-phonon scattering, and unchanged in the relaxation-time approximation.", "Our own correction for the longest sound waves, which phono3py's mesh samples poorly, gives 11% of the conductivity.", "The grains' walls are taken to scatter every phonon. The conductivity in grains includes 0.60 W/(m K) of tunnelling, which was calculated again with the walls' scattering added to the modes' widths. The values by axis within one grain include tunnelling.", "Tunnelling isn't calculated again for the mean values without four-phonon scattering and with one isotope of each element, but is held at 0.60 W/(m K).", "By the fitted force constants, the lowest optical mode at Γ is 89 cm⁻¹, moving the atoms mostly along a, with 47% of its kinetic energy on I, 31% on O (14% on O1 and 11% on O2) and 21% on Ca; and the lowest mode of the waves that double the cell, at q = (1/2, 0, 0), is 63 cm⁻¹, with 65% of its kinetic energy on O (25% on O3 and 21% on O2), 20% on Ca and 15% on Na. A mode can be low because its atoms are heavy, so these shares needn't show which atom is held most loosely.", "At 600 K its phonons are strongly damped. Heat then also shifts their frequencies, which is left out, and can change the value by a third or more.", "A separate calculation of its harmonic spectrum, by frozen waves, found no imaginary mode at its own wavevectors."]}, "run_times": {"this_property": ["Drawing of randomly displaced supercells: 2 s on 4 vCPUs (Intel Xeon).", "r²SCAN single point, 74 runs: from 6 s (80 atoms, 4 k-points) to 34 s (100 atoms, 4 k-points) on 16 vCPUs (AMD EPYC), summing to 15 min.", "r²SCAN DFPT permittivity and Born charges with their ground state (20 atoms, 36 k-points, further k-points of its own for the field's response): 15 s on 16 vCPUs (AMD EPYC).", "phono3py and FourPhonon, phonon Boltzmann transport with three-phonon scattering and randomly sampled four-phonon processes, after a fit of force constants to given forces (20 atoms, 315 three-phonon q-points): 4.5 min on 16 vCPUs (AMD EPYC).", "Together these used 5.2 vCPU-hours."]}}